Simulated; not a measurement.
{"formula": "LaPtBN", "space_group": "P4/nmm", "property": "relaxed structure and formation energy", "method": {"name": "r²SCAN", "program": "dft", "known_error": "On compounds other than oxides and halides in our tests, it missed measured formation enthalpies by 0.06 eV per atom and volumes by 1.6% on average. Its competing phases and elements may have used any of our builds. Put on one zero, their energies agreed within 0.13 meV per atom in nine of ten, but about one magnetic run in fifty ended in another state."}, "notes": ["A learned potential took the relaxation's first steps, and DFT finished it. No distortion of lower symmetry was looked for, except any that an order of spins or orbitals brings, so the crystal may be unstable against one.", "The values with spin–orbit coupling rest on a further run, with no atom moved. All the others leave it out.", "The hull is built from a list of measured and predicted phases of these elements, in the same method. Most of those were relaxed by a learned potential and then loosely by DFT, which in a few left the potential's cell as it was.", "In our tests the cohesive energies of 22 transition metals missed by 0.4 eV per atom on average, and a compound carries its elements' errors in proportion.", "The states at the Fermi level are averaged over about 0.1 eV.", "Our list of phases has no other structure of this formula, so none was compared."], "structure": {"origin_choice": 2, "cell": {"a": 3.837, "c": 7.867}, "sites": [["La", "2c", 0.25, 0.25, 0.3339], ["Pt", "2a", 0.75, 0.25, 0], ["B", "2c", 0.25, 0.25, 0.837], ["N", "2c", 0.25, 0.25, 0.6542]], "relaxed_in": "r²SCAN", "before_relaxation": {"source": "a calculated one from the Alexandria database", "space_group": "P4/nmm", "origin_choice": 2, "cell": {"a": 3.862, "c": 7.845}, "sites": [["La", "2c", 0.25, 0.25, 0.3348], ["Pt", "2a", 0.75, 0.25, 0], ["B", "2c", 0.25, 0.25, 0.8371], ["N", "2c", 0.25, 0.25, 0.6534]]}}, "values": {"formation_energy_eV_per_atom": -1.248, "energy_above_hull_meV_per_atom": 78, "cohesive_energy_eV_per_atom": 6.4, "band_gap_eV": 0.0, "states_at_fermi_level_per_eV_per_atom": 0.29, "unenhanced_sommerfeld_coefficient_mJ_per_K2_per_mol_of_atoms": 0.68, "density_g_per_cm3": 10.29, "volume_Å3_per_atom": 14.48, "magnetic_order": "none", "formation_energy_with_spin_orbit_eV_per_atom": -1.244, "band_gap_with_spin_orbit_eV": 0.0, "states_at_fermi_level_with_spin_orbit_per_eV_per_atom": 0.29, "dimensions_of_bonding": 3, "is_polar": false, "nearest_neighbours_Å": {"B–N": 1.44, "Pt–B": 2.31, "La–N": 2.52}, "neighbours": {"La": "5 N (1 at 2.52 and 4 at 2.71 Å), 4 B at 3.03 Å, 4 Pt at 3.25 Å and 8 La (4 at 3.77 and 4 at 3.84 Å)", "Pt": "4 B at 2.31 Å, 4 Pt at 2.71 Å and 4 La at 3.25 Å [PtB₄ tetrahedron]", "B": "1 N at 1.44 Å and 4 Pt at 2.31 Å", "N": "1 B at 1.44 Å and 5 La (1 at 2.52 and 4 at 2.71 Å)"}, "lowest_mixture_of_other_formulas": [{"formula": "BN", "space_group": "P6_3/mmc", "share_of_atoms": 0.5, "formation_energy_eV_per_atom": -1.379, "structure_is_from": "the Materials Project"}, {"formula": "LaPt", "space_group": "Cmcm", "share_of_atoms": 0.5, "formation_energy_eV_per_atom": -1.273, "structure_is_from": "the Materials Project"}], "energy_above_that_mixture_meV_per_atom": 78}, "measured": ["Measured: band gap 0 eV (a metal, no gap)."], "notes_on_the_results": {"notes": ["Through its 5 N, La shares edges with 8 La, and corners with 4 La (La–N–La 176°). That count leaves out Pt and B.", "The formation energy is relative to double hcp La, fcc Pt, α-rhombohedral B and N₂ molecules.", "No lower state came from starting with parallel spins."]}, "run_times": {"relaxation_and_ground_state": ["The learned potential PET-MAD, first guess at the structure, which DFT may not use (8 atoms): 12 s on 4 vCPUs (Intel Xeon).", "r²SCAN single point, 5 runs (8 atoms): from 6 s (72 k-points, spin-polarised) to 13 s (810 k-points) on 4 vCPUs, summing to 47 s.", "r²SCAN relaxation (8 atoms, 384 k-points, 5 steps): 9 s on 4 vCPUs (AMD EPYC).", "r²SCAN relaxation (8 atoms, 810 k-points, 4 steps): 5 s on 16 vCPUs (AMD EPYC).", "r²SCAN single point with band energies (8 atoms, 384 k-points, bands at 175 k-points): 16 s on 4 vCPUs (AMD EPYC).", "r²SCAN single point with density of states (8 atoms, 216 k-points, 1,728-point k-mesh for the density of states): 12 s on 4 vCPUs (Intel Xeon).", "r²SCAN+SOC single point with density of states (8 atoms, 216 k-points, 1,728-point k-mesh for the density of states): 18 s on 16 vCPUs (Intel Xeon).", "Together these used 13 vCPU-minutes."]}}